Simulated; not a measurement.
{"formula": "La3Pt2Al4", "space_group": "C2/m", "property": "relaxed structure and formation energy", "method": {"name": "r²SCAN", "program": "dft", "known_error": "On alloys and other crystals with few anions or none in our tests, it missed measured formation enthalpies by 0.05 eV per atom and volumes by 1.5% on average. Its competing phases and elements may have used any of our builds. Put on one zero, their energies agreed within 0.13 meV per atom in nine of ten, but about one magnetic run in fifty ended in another state."}, "notes": ["A learned potential took the relaxation's first steps, and DFT finished it. No distortion of lower symmetry was looked for, except any that an order of spins or orbitals brings, so the crystal may be unstable against one.", "The values with spin–orbit coupling rest on a further run, with no atom moved. All the others leave it out.", "The hull is built from a list of measured and predicted phases of these elements, in the same method. Most of those were relaxed by a learned potential and then loosely by DFT, which in a few left the potential's cell as it was.", "In our tests the cohesive energies of 22 transition metals missed by 0.4 eV per atom on average, and a compound carries its elements' errors in proportion.", "The states at the Fermi level are averaged over about 0.1 eV.", "A label such as La1 counts that element's sites, in the structure's order.", "The formation energy is relative to double hcp La, fcc Pt and fcc Al.", "Our list of phases has no other structure of this formula, so none was compared."], "values": {"formation_energy_eV_per_atom": -0.871, "energy_above_hull_meV_per_atom": 60, "cohesive_energy_eV_per_atom": 5.04, "band_gap_eV": 0.0, "states_at_fermi_level_per_eV_per_atom": 0.75, "unenhanced_sommerfeld_coefficient_mJ_per_K2_per_mol_of_atoms": 1.78, "density_g_per_cm3": 7.12, "volume_Å3_per_atom": 23.72, "magnetic_order": "none", "formation_energy_with_spin_orbit_eV_per_atom": -0.868, "band_gap_with_spin_orbit_eV": 0.0, "states_at_fermi_level_with_spin_orbit_per_eV_per_atom": 0.76, "dimensions_of_bonding": 3, "is_polar": false, "nearest_neighbours_Å": {"Pt–Al": 2.5, "La–Pt": 3.07, "La–Al": 3.25}, "neighbours": {"La1": "8 Al (4 at 3.30, 2 at 3.38 and 2 at 3.73 Å) and 4 Pt at 3.48 Å", "La2": "3 Pt (1 at 3.07 and 2 at 3.45 Å), 8 Al at 3.25 to 3.50 Å and 1 La at 3.32 Å", "Pt": "4 Al (1 at 2.50, 2 at 2.51 and 1 at 2.56 Å) and 5 La (1 at 3.07, 2 at 3.45 and 2 at 3.48 Å)", "Al1": "3 Pt (2 at 2.51 and 1 at 2.56 Å), 2 Al at 2.97 Å and 6 La at 3.35 to 3.73 Å", "Al2": "1 Pt at 2.50 Å, 2 Al at 2.63 Å and 6 La (2 at 3.25, 3 at 3.30 and 1 at 3.38 Å)"}, "lowest_mixture_of_other_formulas": [{"formula": "LaPtAl2", "space_group": "Cmcm", "share_of_atoms": 0.444, "formation_energy_eV_per_atom": -1.019, "structure_is_by_analogy": true}, {"formula": "LaPtAl", "space_group": "Pnma", "share_of_atoms": 0.333, "formation_energy_eV_per_atom": -1.125, "structure_is_from": "the Materials Project"}, {"formula": "LaAl", "space_group": "Cmcm", "share_of_atoms": 0.222, "formation_energy_eV_per_atom": -0.466, "structure_is_from": "the Materials Project"}], "energy_above_that_mixture_meV_per_atom": 60}, "structure": {"cell": {"a": 11.499, "b": 4.339, "c": 9.168, "beta": 111.02}, "sites": [["La", "2a", 0, 0, 0], ["La", "4i", 0.4018, 0, 0.3161], ["Pt", "4i", 0.3359, 0, 0.7], ["Al", "4i", 0.1578, 0, 0.4337], ["Al", "4i", 0.2703, 0, 0.9318]], "relaxed_in": "r²SCAN", "before_relaxation": {"source": "a calculated one from the Alexandria database", "space_group": "C2/m", "cell": {"a": 11.304, "b": 4.38, "c": 9.203, "beta": 110.51}, "sites": [["La", "2a", 0, 0, 0], ["La", "4i", 0.3996, 0, 0.3127], ["Pt", "4i", 0.336, 0, 0.6986], ["Al", "4i", 0.1528, 0, 0.4336], ["Al", "4i", 0.2698, 0, 0.9323]]}}, "notes_on_the_results": {"notes": ["No lower state came from starting with parallel spins."]}, "run_times": {"relaxation_and_ground_state": ["The learned potential PET-MAD, first guess at the structure, which DFT may not use (9 atoms): 10 s on 4 vCPUs (AMD EPYC).", "r²SCAN single point, 2 runs (9 atoms): 12 s (180 k-points, light settings) and 21 s (50 k-points, spin-polarised) on 4 vCPUs (AMD EPYC).", "r²SCAN single point, 3 runs (9 atoms): from 9 s to 13 s (both of those: 180 k-points, spin-polarised, light settings) on 16 vCPUs (AMD EPYC), summing to 33 s.", "r²SCAN relaxation (9 atoms, 240 k-points, 7 steps): 16 s on 16 vCPUs (AMD EPYC).", "r²SCAN single point with band energies (9 atoms, 240 k-points, bands at 282 k-points): 16 s on 16 vCPUs (AMD EPYC).", "r²SCAN single point with density of states (9 atoms, 108 k-points, 864-point k-mesh for the density of states): 12 s on 16 vCPUs (AMD EPYC).", "r²SCAN+SOC single point with density of states (9 atoms, 108 k-points, 864-point k-mesh for the density of states): 35 s on 16 vCPUs (AMD EPYC).", "Together these used 33 vCPU-minutes."]}}